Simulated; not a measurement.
{"formula": "Au4In2AlSn3", "space_group": "P3m1", "property": "Mössbauer parameters", "of": {"nucleus": "197Au"}, "method": {"name": "r²SCAN", "program": "dft", "known_error": "Those of linear gold(I) were 11 to 38% too small, and those of square-planar gold(III) up to 1.9 mm/s off, most of all where the measured one is near zero."}, "notes": ["Spin–orbit coupling is left out, which can move the gradients at and beside Au, In and Sn. In our tests it moved some heavy elements' by next to nothing, and Bi's in Bi₂Se₃ by over half.", "The line was fitted to shifts from −1.47 to +2.45 mm/s, so one outside that range may be further off."], "caution": "Some of these results are doubtful; see the notes after them.", "structure": {"cell": {"a": 4.467, "c": 13.203}, "sites": [["Au", "1a", 0, 0, 0], ["Au", "1a", 0, 0, 0.2193], ["Au", "1b", "1/3", "2/3", 0.4894], ["Au", "1b", "1/3", "2/3", 0.7047], ["In", "1a", 0, 0, 0.7787], ["In", "1b", "1/3", "2/3", 0.2863], ["Al", "1a", 0, 0, 0.4228], ["Sn", "1b", "1/3", "2/3", 0.9216], ["Sn", "1c", "2/3", "1/3", 0.1123], ["Sn", "1c", "2/3", "1/3", 0.5878]], "relaxed_in": "r²SCAN", "starting_structure": "a calculated one, made by putting other elements into a structure from the Materials Project or the Crystallography Open Database and relaxing it with the learned potential PET-OMat"}, "values": {"sites": {"Au1": {"isomer_shift_mm_per_s": null, "quadrupole_splitting_mm_per_s": -0.21, "Vzz_1e21_V_per_m2": -2.01, "asymmetry": 0, "Vzz_axis": "along c (along its bonds to Au and In)"}, "Au2": {"isomer_shift_mm_per_s": null, "quadrupole_splitting_mm_per_s": -0.26, "Vzz_1e21_V_per_m2": -2.43, "asymmetry": 0, "Vzz_axis": "along c (along its bonds to Al and Au)"}, "Au3": {"isomer_shift_mm_per_s": null, "quadrupole_splitting_mm_per_s": -0.25, "Vzz_1e21_V_per_m2": -2.4, "asymmetry": 0, "Vzz_axis": "along c (along its bonds to Au and In)"}, "Au4": {"isomer_shift_mm_per_s": null, "quadrupole_splitting_mm_per_s": -0.75, "Vzz_1e21_V_per_m2": -7.11, "asymmetry": 0, "Vzz_axis": "along c (along its bonds to Au and Sn)"}}}, "ground_state": {"method": "r²SCAN", "program": "dft", "energy_above_hull_meV_per_atom": 39, "magnetic_order": "none"}, "notes_on_the_results": {"notes": ["The parameters are for atoms at rest. Velocities are for the γ ray of 77.3 keV. The splitting has the sign of eQVzz, for the ground level's tabulated quadrupole moment Q of +547 mb (Stone, IAEA, INDC(NDS)-0833, 2021). A site's number counts its element's sites in the structure's order.", "At Au1 the isomer shift comes out as +3.03 mm/s.", "At Au2 the isomer shift comes out as +3.78 mm/s.", "At Au2, a coarser mesh of k-points changes the quadrupole splitting by 0.01 mm/s.", "At Au3 the isomer shift comes out as +3.79 mm/s.", "At Au3, a coarser mesh of k-points changes the quadrupole splitting by 0.02 mm/s.", "At Au4 the isomer shift comes out as +3.11 mm/s.", "By Löwdin's projections in the DFT code, Au2's d orbitals hold 9.59 electrons, and dxy + dx²−y² − (dxz + dyz)/2 − dz² is +0.01, with z along the axis of Vzz; Au3's d orbitals hold 9.57 electrons, and dxy + dx²−y² − (dxz + dyz)/2 − dz² is −0.01, with z along the axis of Vzz; Au4's d orbitals hold 9.61 electrons, and dxy + dx²−y² − (dxz + dyz)/2 − dz² is +0.01, with z along the axis of Vzz. These counts move charge from anions to cations, so they compare only between sites with like neighbours, and to about 0.03 electron. A positive imbalance makes Vzz more positive, but uneven p orbitals, which aren't counted, often outweigh it.", "The isomer shift is against a source in Pt, from the density at the nucleus by a straight line that is fitted to the measured shifts of 12 sites. It misses those by nearly a fifth of their range, so the shift isn't given as a value."]}, "run_times": {"this_property": ["r²SCAN single point with electric field gradients (10 atoms, 1,944 k-points): 3.0 min on 4 vCPUs (Intel Xeon).", "r²SCAN single point with electric field gradients on a coarser k-mesh as a check (10 atoms, 980 k-points): 56 s on 4 vCPUs (Intel Xeon).", "r²SCAN single point (10 atoms, 484 k-points): 40 s on 4 vCPUs (AMD EPYC).", "Together these used 18 vCPU-minutes."]}}